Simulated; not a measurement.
{"material": "amorphous SiO₂/largely crystalline HfO₂ with an oxide layer of 50% Ba and 50% Te", "family": "dipole layers between amorphous silica and largely crystalline hafnia", "design": {"dopant": "Te", "codopant": "Ba", "share": 50}, "added_cations_1e14_per_cm2": {"Ba": 3.63, "Te": 3.63}, "method": "Learned potentials made this structure. NEP89 quenched the two films, and PET-MAD relaxed them, and then, with every mass set to 25 u, melted the middle of the stack at 5000 K, held it at 3200 K for 4.5 ps, cooled it to 1400 K in 9 ps and then to 100 K, and relaxed it. r²SCAN at 500 eV (PAW, Γ point, dipole correction) then relaxed it for up to 12 steps, towards 0.12 eV/Å. Atoms tagged 0 stayed where the potentials put them, and those tagged 2 moved as one body. The undoped stacks' and crystalline oxides' values were calculated beforehand in the DFT code, with the same PAW files. A threshold shift is the vacuum step of a blank, which is the same stack with a layer of HfO₂, less this stack's.", "check_against_measurements": "This method missed its check: for six elements, differences between mean shifts were 0.32 V off, where 0.25 was allowed and predicting no change gives 0.44. That supports a large change's direction, and not its size. The other quantities are unchecked. No measured shift was compared for Ba. No measured shift was compared for Te.", "limits": "There is no silicon channel, gate metal or fixed charge, and the layer was put at the interface by hand. The potentials have no explicit long-range electrostatics. PET-MAD's energies favour large dipoles more than r²SCAN's do, so it probably exaggerates differences between layers. The slab's free faces can set its gap. The melt's height is fixed by an assumed volume for each oxide, which the added thickness mostly repeats.", "note": "This is one small glass. Its step scatters from glass to glass by 0.6 to 1.2 V, depending on the layer, so only the mean of many is a prediction. A state's shares are as the DFT code divides it among the atoms, and another division would give other shares.", "zero_of_the_shifts": "The blank only adds HfO₂ to HfO₂, which should shift nothing, yet its vacuum step lies 0.26 ± 0.05 V from that of the stack with no layer, for an unknown cause. So the zero of these shifts is unsure by about that much, and those from the blank were mostly more negative than the measured ones.", "threshold_shift_of_all_cells_V": {"mean": -1.042, "standard_error": 0.08, "cells": 127, "mean_from_the_stack_with_no_layer": -0.766}, "r2SCAN": {"vacuum_step_hafnia_less_silica_eV": -0.374, "slab_gap_eV": 3.591, "highest_filled_state_shares": {"O": 0.74, "Si": 0.01, "Hf": 0.02, "Te": 0.22, "Ba": 0.01}, "lowest_empty_state_shares": {"O": 0.44, "Si": 0.0, "Hf": 0.05, "Te": 0.46, "Ba": 0.05}, "threshold_shift_V": -0.542, "largest_force_left_eV_per_angstrom": 0.086, "dopants": {"Ba": {"effective_coordination_number": 5.91, "oxygen_bond_angstrom": 2.727, "share_of_its_oxygens_on_Si": 0.5, "share_of_its_oxygens_on_Hf": 0.41}, "Te": {"effective_coordination_number": 3.11, "oxygen_bond_angstrom": 1.895, "share_of_its_oxygens_on_Si": 0.23, "share_of_its_oxygens_on_Hf": 0.62}}, "Si_O_Si_bridges": 44, "oxygens_on_one_Si": 8, "O_O_bonds": 0}, "structure_from_the_learned_potentials": {"cell_angstrom": [10.5, 10.5, 30.0], "elements": "O O O O O O O O O O Si O O Si O Si O Si Si Si O O Si O Si Si O O O O O O O O O Si Si Si Si O O O O Si Si Si Si O O O O O O Si O Si Si Si O Si Si O O O Si O O O O O O O O O Hf O O Hf O O O O Hf Hf O Hf Hf O O O O O O O Hf Hf Hf O O O Hf O O O O Hf O O O O O Hf Hf O O O O Hf O O O Hf Hf O O Hf Hf O O O Hf O Hf O O Hf Hf O Hf O Hf O O O Te Te O O Ba O O Ba Te Ba O O O Te O O O Ba O O", "tags": "11111101011001100110110011000111111010000000110010101101010001010100000021221212222211112112111112211221111222121222221121212211222221111121221111111111111111111111", "positions_angstrom": [[1.597, 4.361, 12.719], [4.544, 7.642, 19.248], [9.492, 10.156, 10.896], [1.352, 0.527, 10.116], [10.082, 5.121, 11.178], [5.329, 8.569, 15.436], [4.453, 9.65, 6.877], [6.384, 0.314, 13.378], [8.537, 1.467, 6.428], [7.863, 6.705, 10.554], [2.858, 3.309, 12.923], [7.376, 3.233, 5.116], [0.946, 4.693, 7.117], [3.6, 2.38, 15.852], [5.882, 0.074, 10.716], [6.876, 3.673, 9.039], [5.668, 2.308, 6.64], [6.232, 9.808, 12.1], [1.523, 2.129, 10.45], [7.638, 4.477, 6.156], [7.097, 4.445, 10.393], [7.001, 2.091, 9.441], [7.037, 1.801, 5.901], [3.736, 7.984, 8.936], [6.366, 1.556, 14.44], [10.44, 10.328, 9.627], [4.227, 7.091, 6.529], [0.634, 2.072, 6.709], [2.06, 8.692, 7.011], [7.563, 8.894, 11.994], [2.706, 2.513, 14.381], [3.136, 5.627, 9.688], [10.005, 7.622, 11.088], [0.222, 2.585, 11.33], [5.914, 4.813, 15.062], [10.15, 5.696, 7.141], [6.636, 5.831, 11.118], [1.544, 3.213, 7.447], [5.978, 0.838, 9.288], [6.539, 0.26, 5.524], [0.088, 8.867, 8.843], [5.784, 6.479, 8.506], [7.687, 3.846, 7.654], [4.573, 2.698, 7.766], [5.795, 4.333, 13.548], [4.398, 6.523, 9.419], [0.469, 8.68, 7.261], [9.09, 5.178, 6.016], [5.215, 6.559, 10.869], [5.279, 3.87, 8.681], [4.918, 8.912, 12.521], [10.352, 9.984, 6.485], [2.752, 2.361, 11.562], [9.218, 8.906, 11.919], [9.738, 0.863, 8.616], [0.016, 3.942, 12.243], [5.798, 6.813, 6.899], [9.393, 6.283, 10.258], [4.536, 1.378, 8.722], [9.944, 0.983, 7.015], [3.575, 8.362, 7.347], [6.615, 5.418, 12.673], [6.461, 5.6, 6.07], [9.67, 3.602, 13.518], [6.073, 9.755, 6.74], [9.849, 9.216, 13.335], [9.519, 5.755, 8.634], [6.605, 8.215, 6.588], [3.15, 3.108, 7.106], [6.627, 10.364, 8.156], [1.504, 2.949, 9.034], [10.481, 7.232, 6.744], [4.6, 1.354, 23.067], [1.505, 4.554, 19.086], [1.098, 8.076, 24.457], [1.095, 9.33, 22.874], [4.745, 10.385, 19.215], [6.346, 5.491, 23.356], [4.981, 1.653, 15.323], [1.1, 6.604, 23.069], [6.346, 4.116, 24.827], [8.094, 9.332, 22.874], [9.847, 5.493, 23.357], [4.599, 2.824, 24.458], [6.376, 5.234, 21.244], [1.139, 3.534, 20.824], [9.665, 1.346, 19.238], [9.857, 5.221, 21.033], [8.097, 6.607, 23.066], [10.166, 0.344, 17.272], [2.936, 2.567, 20.943], [1.1, 4.078, 22.877], [9.724, 7.961, 20.927], [6.369, 10.475, 21.272], [2.93, 6.375, 19.569], [1.114, 8.899, 20.774], [3.031, 1.175, 19.314], [2.849, 1.676, 24.884], [2.847, 4.117, 24.835], [9.899, 8.242, 17.74], [8.085, 3.892, 20.739], [9.842, 1.678, 24.884], [2.849, 6.928, 24.884], [7.873, 7.704, 19.099], [9.746, 2.681, 20.854], [6.214, 6.446, 19.55], [1.128, 1.878, 19.448], [6.347, 9.368, 24.832], [8.098, 1.359, 23.058], [4.597, 6.606, 23.065], [2.825, 10.435, 21.098], [9.845, 0.242, 23.357], [4.6, 3.752, 20.812], [6.346, 6.925, 24.884], [9.847, 6.927, 24.883], [4.603, 9.331, 22.872], [4.594, 4.079, 22.876], [2.847, 0.242, 23.357], [6.321, 7.958, 21.021], [1.659, 9.795, 18.904], [1.096, 1.354, 23.074], [4.556, 9.04, 20.754], [4.599, 8.076, 24.456], [9.911, 10.47, 20.902], [2.848, 9.369, 24.826], [8.097, 2.826, 24.453], [6.311, 1.247, 19.715], [7.888, 2.468, 19.095], [8.097, 4.084, 22.871], [6.352, 1.675, 24.881], [8.096, 8.076, 24.458], [9.846, 4.119, 24.828], [6.35, 0.239, 23.356], [2.769, 5.113, 21.239], [4.708, 2.395, 19.178], [9.622, 6.582, 19.349], [8.047, 9.096, 20.711], [10.052, 2.941, 17.635], [1.097, 2.827, 24.461], [10.077, 5.615, 17.47], [2.848, 5.489, 23.361], [9.842, 9.369, 24.829], [2.865, 7.885, 21.091], [1.08, 7.22, 19.479], [4.022, 9.158, 14.265], [0.86, 4.257, 17.31], [6.464, 2.857, 13.464], [2.946, 7.685, 14.03], [2.206, 6.861, 11.701], [2.894, 1.541, 17.038], [5.917, 6.084, 17.369], [7.412, 9.164, 16.851], [4.381, 5.825, 16.247], [9.92, 1.167, 14.256], [2.913, 6.205, 17.484], [4.604, 5.104, 19.402], [6.371, 2.688, 21.136], [0.803, 9.344, 17.25], [4.231, 4.185, 12.994], [7.905, 10.451, 19.136], [7.595, 1.376, 15.45], [7.706, 4.004, 16.796], [3.855, 3.893, 16.441], [7.948, 5.192, 19.191]]}, "structure_after_r2SCAN": {"cell_angstrom": [10.5, 10.5, 30.0], "elements": "O O O O O O O O O O Si O O Si O Si O Si Si Si O O Si O Si Si O O O O O O O O O Si Si Si Si O O O O Si Si Si Si O O O O O O Si O Si Si Si O Si Si O O O Si O O O O O O O O O Hf O O Hf O O O O Hf Hf O Hf Hf O O O O O O O Hf Hf Hf O O O Hf O O O O Hf O O O O O Hf Hf O O O O Hf O O O Hf Hf O O Hf Hf O O O Hf O Hf O O Hf Hf O Hf O Hf O O O Te Te O O Ba O O Ba Te Ba O O O Te O O O Ba O O", "tags": "11111101011001100110110011000111111010000000110010101101010001010100000021221212222211112112111112211221111222121222221121212211222221111121221111111111111111111111", "positions_angstrom": [[1.718, 4.394, 12.464], [4.573, 7.577, 18.476], [9.466, 10.124, 10.922], [1.313, 0.482, 10.108], [10.099, 5.116, 11.092], [5.169, 8.436, 15.15], [4.453, 9.65, 6.877], [6.36, 0.128, 13.282], [8.537, 1.467, 6.428], [7.866, 6.733, 10.406], [2.978, 3.33, 12.574], [7.376, 3.233, 5.116], [0.946, 4.693, 7.117], [3.703, 2.365, 15.428], [5.86, 0.026, 10.66], [6.876, 3.673, 9.039], [5.668, 2.308, 6.64], [6.16, 9.675, 11.988], [1.502, 2.083, 10.391], [7.638, 4.477, 6.156], [7.113, 4.468, 10.366], [6.998, 2.092, 9.448], [7.037, 1.801, 5.901], [3.736, 7.984, 8.936], [6.469, 1.541, 14.08], [10.394, 10.305, 9.635], [4.227, 7.091, 6.529], [0.634, 2.072, 6.709], [2.06, 8.692, 7.011], [7.481, 8.751, 11.886], [2.85, 2.49, 13.966], [3.152, 5.605, 9.636], [9.974, 7.612, 11.118], [0.256, 2.561, 11.351], [5.866, 4.367, 14.711], [10.15, 5.696, 7.141], [6.663, 5.887, 11.032], [1.544, 3.213, 7.447], [5.978, 0.838, 9.288], [6.539, 0.26, 5.524], [0.088, 8.867, 8.843], [5.784, 6.479, 8.506], [7.687, 3.846, 7.654], [4.573, 2.698, 7.766], [5.873, 4.168, 13.15], [4.398, 6.523, 9.406], [0.469, 8.68, 7.261], [9.09, 5.178, 6.016], [5.225, 6.586, 10.842], [5.279, 3.87, 8.681], [4.794, 8.854, 12.353], [10.352, 9.984, 6.485], [2.833, 2.315, 11.306], [9.133, 8.866, 11.93], [9.738, 0.863, 8.616], [0.101, 3.994, 12.171], [5.798, 6.813, 6.899], [9.398, 6.296, 10.226], [4.536, 1.378, 8.722], [9.944, 0.983, 7.015], [3.575, 8.362, 7.347], [6.71, 5.444, 12.582], [6.461, 5.6, 6.07], [9.816, 3.798, 13.513], [6.073, 9.755, 6.74], [9.615, 9.166, 13.404], [9.519, 5.755, 8.634], [6.605, 8.215, 6.588], [3.15, 3.108, 7.106], [6.627, 10.364, 8.156], [1.504, 2.949, 9.034], [10.481, 7.232, 6.744], [4.627, 1.265, 22.237], [1.59, 4.453, 18.227], [1.125, 7.986, 23.627], [1.122, 9.24, 22.044], [4.76, 10.321, 18.422], [6.374, 5.401, 22.526], [5.118, 1.665, 14.994], [1.127, 6.514, 22.239], [6.373, 4.026, 23.997], [8.121, 9.242, 22.044], [9.874, 5.403, 22.527], [4.626, 2.734, 23.628], [6.388, 5.14, 20.419], [1.172, 3.461, 19.994], [9.706, 1.233, 18.473], [9.917, 5.135, 20.22], [8.124, 6.517, 22.236], [10.231, 0.169, 16.546], [2.974, 2.495, 20.151], [1.128, 3.988, 22.047], [9.747, 7.895, 20.12], [6.407, 10.411, 20.423], [2.972, 6.311, 18.797], [1.158, 8.784, 19.991], [3.054, 1.097, 18.576], [2.876, 1.586, 24.054], [2.874, 4.027, 24.005], [9.979, 8.122, 16.982], [8.116, 3.798, 19.925], [9.87, 1.588, 24.054], [2.876, 6.838, 24.054], [7.909, 7.643, 18.278], [9.775, 2.607, 20.044], [6.253, 6.399, 18.757], [1.141, 1.787, 18.681], [6.374, 9.278, 24.002], [8.125, 1.27, 22.228], [4.625, 6.516, 22.235], [2.846, 10.337, 20.315], [9.872, 0.152, 22.527], [4.64, 3.679, 19.976], [6.373, 6.835, 24.054], [9.874, 6.838, 24.053], [4.631, 9.241, 22.042], [4.622, 3.989, 22.046], [2.874, 0.152, 22.527], [6.364, 7.885, 20.223], [1.701, 9.684, 18.142], [1.124, 1.264, 22.244], [4.594, 8.975, 19.945], [4.626, 7.986, 23.626], [9.913, 10.398, 20.088], [2.875, 9.279, 23.996], [8.124, 2.736, 23.623], [6.351, 1.177, 18.849], [7.977, 2.408, 18.257], [8.125, 3.994, 22.041], [6.379, 1.585, 24.051], [8.124, 7.986, 23.628], [9.873, 4.029, 23.998], [6.377, 0.149, 22.526], [2.8, 5.022, 20.416], [4.734, 2.327, 18.362], [9.655, 6.509, 18.577], [8.066, 9.028, 19.875], [10.31, 2.82, 16.618], [1.124, 2.737, 23.631], [10.124, 5.522, 16.733], [2.875, 5.399, 22.531], [9.87, 9.279, 23.999], [2.905, 7.794, 20.309], [1.119, 7.123, 18.699], [3.939, 9.274, 14.085], [0.977, 4.272, 16.432], [6.508, 2.69, 12.906], [2.649, 7.996, 13.826], [2.171, 6.938, 11.592], [2.889, 1.416, 16.427], [5.988, 6.104, 16.615], [7.649, 9.034, 15.947], [4.43, 5.75, 15.597], [10.192, 1.276, 14.134], [2.955, 6.294, 16.695], [4.636, 5.044, 18.571], [6.416, 2.599, 20.28], [0.891, 9.187, 16.5], [4.35, 4.182, 12.516], [7.941, 10.369, 18.284], [7.759, 1.465, 15.001], [7.978, 4.038, 16.066], [3.782, 3.88, 16.026], [7.996, 5.139, 18.422]]}, "run_times": ["melt and quench of 2 cells with the learned potential PET-MAD, 64 runs (164 atoms): 2,436 to 5,922 s each on 4 vCPUs (AMD EPYC, Intel Xeon).", "r²SCAN relaxation, 127 runs (164 atoms): 134 to 1,048 s each on 16 vCPUs (AMD EPYC, Intel Xeon).", "HSE06 single point, 4 runs (164 atoms): 400 to 877 s each on 16 vCPUs (AMD EPYC, Intel Xeon)."]}